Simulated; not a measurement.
{"formula": "La2Ag3Al4Sn", "space_group": "P-4m2", "property": "Bader charges", "method": {"name": "r²SCAN, with Bader's analysis of the density", "program": "our DFT code", "known_error": "In our tests on over 100 crystals, our DFT code's and VASP's mean charges of an element differed by 0.01 e in the median, and by about 0.3 e at most, in perchlorates, where our DFT code's match a calculation with all the electrons."}, "notes": ["Sites are numbered by element in the order of the structure's list, and are given only where an element's atoms differ by 0.05 e or more.", "A Bader charge is not an oxidation state: in a salt it's usually smaller, and in an alloy it also counts how the atoms share the space.", "Our own script averages the atoms' charges, and gives any maximum of the density on a bond between two like atoms of a non-metal or metalloid to those atoms.", "Electrons between the atoms, as in an electride, count as an atom's unless the density has a maximum there.", "The values leave out spin–orbit coupling."], "structure": {"cell": {"a": 4.453, "c": 11.025}, "sites": [["La", "2g", 0, 0.5, 0.2576], ["Ag", "1a", 0, 0, 0], ["Ag", "2g", 0, 0.5, 0.6252], ["Al", "1c", 0.5, 0.5, 0.5], ["Al", "1d", 0, 0, 0.5], ["Al", "2g", 0, 0.5, 0.8528], ["Sn", "1b", 0.5, 0.5, 0]], "relaxed_in": "r²SCAN", "starting_structure": "a calculated one from the Alexandria database"}, "values": {"mean_charges_e": {"La": 1.47, "Ag": -1.8, "Al": 0.91, "Sn": -1.19}, "charges_of_unlike_sites_e": {"Ag1": -0.99, "Ag2": -2.2, "Al1": 1.0, "Al2": 1.01, "Al3": 0.82}, "mean_basin_volumes_Å3": {"La": 23.8, "Ag": 28.5, "Al": 13.7, "Sn": 30.5}}, "ground_state": {"method": "r²SCAN", "program": "our DFT code", "energy_above_hull_meV_per_atom": 54, "magnetic_order": "none"}, "run_times": {"this_property": ["Our DFT code, r²SCAN single point with Bader charges (10 atoms, 384 k-points): 36 s on 4 vCPUs (AMD EPYC)."]}}